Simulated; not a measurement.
{"formula": "CsNa5Se3", "space_group": "Cmcm", "property": "band gap", "method": {"name": "HSE06, without phonons or spin–orbit coupling, but for the values that name the coupling", "program": "dft", "known_error": "In our tests on 150 semiconductors to which it gave 1 to 4 eV, HSE06 missed the measured gap by 0.3 eV on average, and was up to about 1 eV too narrow in ionic ones."}, "notes": ["In our tests on 16 gaps under 4 eV, HSE06 with the coupling was 0.2 eV narrower than measured on average, and it can be 1 eV narrower in an ionic crystal.", "Coordinates of k are in the reciprocal axes of the conventional cell."], "values": {"band_gap_eV": 2.9, "gap_type": "direct", "valence_top_at": "Γ", "conduction_bottom_at": "Γ", "least_direct_gap_eV": 2.9, "band_gap_with_spin_orbit_eV": 2.82}, "structure": {"cell": {"a": 4.668, "b": 15.512, "c": 13.632}, "sites": [["Cs", "4c", 0, 0.1758, 0.25], ["Na", "4a", 0, 0, 0], ["Na", "8f", 0, 0.1934, 0.5647], ["Na", "8f", 0, 0.4582, 0.1413], ["Se", "4c", 0, 0.9076, 0.25], ["Se", "8f", 0, 0.3752, 0.545]], "relaxed_in": "r²SCAN+rVV10", "starting_structure": "a calculated one from the Alexandria database"}, "ground_state": {"method": "r²SCAN+rVV10", "program": "dft", "energy_above_hull_meV_per_atom": 38, "band_gap_eV": 2.55, "magnetic_order": "none"}, "notes_on_the_results": {"notes": ["The valence bands are as high at a point near k = (0.11, 0, 0.08), to within 0.01 eV.", "The gap with spin–orbit coupling is HSE06's, less the 0.08 eV that the coupling takes from the gap in r²SCAN on this structure."]}, "run_times": {"this_property": ["HSE06 single point with band energies (18 atoms, 24 k-points, bands at 5 k-points): 46 s on 32 vCPUs (Intel Xeon).", "r²SCAN single point, 2 runs (18 atoms): 25 s (24 k-points) and 60 s (96 k-points) on 4 vCPUs (Intel Xeon).", "r²SCAN single point with band energies, 2 runs (18 atoms, 24 k-points): 6 s (bands at 44 k-points) and 10 s (bands at 22 k-points) on 16 vCPUs.", "r²SCAN+SOC single point with band energies (18 atoms, 24 k-points, with a search for the band edges over many further k-points): 10 s on 16 vCPUs (AMD EPYC).", "Together these used 37 vCPU-minutes.", "Of these, the runs added for a study of the band edges with spin–orbit coupling (methods run: r²SCAN, r²SCAN+SOC) used 13 vCPU-minutes.", "A calculation may also rest on runs that weren't added for it."]}}